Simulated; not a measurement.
{"formula": "BiCrO4F", "space_group": "C2/m", "property": "electric field gradients and quadrupole couplings", "method": {"name": "r²SCAN", "program": "dft", "known_error": "In our tests on 74 crystals, 83 quadrupole couplings of various elements lay typically 10% from the measured ones, and within 25% four times in five, though small ones can be far off."}, "notes": ["The gradients are for atoms at rest. Vzz is the tensor's principal value of largest size. A coupling is the size of eQVzz/h, for the isotope's tabulated quadrupole moment Q (Stone, IAEA, INDC(NDS)-0833, 2021, and for Bi arXiv:2503.19488). A site's number counts its element's sites in the structure's order. The gradients are calculated with harder PAW data than usual, which can change the gradients at elements other than Bi by about a tenth.", "Spin–orbit coupling is left out, which can move the gradients at and beside Bi. In our tests it moved some heavy elements' by next to nothing, and Bi's in Bi₂Se₃ by over half."], "caution": "Some of these results are doubtful; see the notes after them.", "values": {"sites": {"Bi": {"Vzz_1e21_V_per_m2": -8.06, "asymmetry": 0.7, "Vzz_axis": "towards a neighbouring F", "isotope": "209Bi", "quadrupole_coupling_size_MHz": 82.3, "highest_NQR_line_MHz": 13.2}, "Cr": {"Vzz_1e21_V_per_m2": 2.31, "asymmetry": 0.41, "isotope": "53Cr", "quadrupole_coupling_size_MHz": 8.38, "highest_NQR_line_MHz": 4.31}, "O1": {"Vzz_1e21_V_per_m2": 5.28, "asymmetry": 0.54, "isotope": "17O", "quadrupole_coupling_size_MHz": 3.27, "highest_NQR_line_MHz": 0.933}, "O2": {"Vzz_1e21_V_per_m2": 3.35, "asymmetry": 0.41, "isotope": "17O", "quadrupole_coupling_size_MHz": 2.07, "highest_NQR_line_MHz": 0.602}, "O3": {"Vzz_1e21_V_per_m2": 5.06, "asymmetry": 0.99, "isotope": "17O", "quadrupole_coupling_size_MHz": 3.13, "highest_NQR_line_MHz": 0.83}, "F": {"Vzz_1e21_V_per_m2": 8.16, "asymmetry": 0.32}}}, "structure": {"cell": {"a": 9.503, "b": 7.255, "c": 6.776, "beta": 106.58}, "sites": [["Bi", "4i", 0.2037, 0, 0.1262], ["Cr", "4i", 0.3495, 0, 0.7166], ["O", "4i", 0.2476, 0, 0.4778], ["O", "4i", 0.4801, 0, 0.2741], ["O", "8j", 0.1885, 0.3193, 0.1558], ["F", "4i", 0.0143, 0, 0.8213]], "relaxed_in": "r²SCAN", "starting_structure": "a calculated one from the Alexandria database"}, "ground_state": {"method": "r²SCAN", "program": "dft", "energy_above_hull_meV_per_atom": 0, "magnetic_order": "none"}, "notes_on_the_results": {"notes": ["By Löwdin's projections, Bi's p orbital along the axis of Vzz holds 0.45 electrons, and the two across it 0.45 each on average. These counts move charge from anions to cations, so they compare only between sites with like neighbours, and to about 0.03 electron. In our tests an imbalance of under 0.2 electron followed the gradient poorly.", "Where the asymmetry is near 1, Vzz's sign and axis say little.", "The remaining notes are on the crystal's structure and ground state.", "Without spin–orbit coupling, a wide gap in r²SCAN of an oxide of Bi is typically within about 10% of the measured edge of absorption."]}, "run_times": {"this_property": ["r²SCAN single point with electric field gradients (14 atoms, 192 k-points, 800 eV cutoff): 19 s on 16 vCPUs (AMD EPYC).", "r²SCAN single point (14 atoms, 192 k-points): 9 s on 16 vCPUs (AMD EPYC).", "Together these used 7.5 vCPU-minutes."]}}